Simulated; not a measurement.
{"formula": "Y6RhTe5", "space_group": "C2/m", "property": "band gap", "method": {"name": "HSE06, without phonons or spin–orbit coupling", "program": "dft", "known_error": "In our tests HSE06 left no gap in two magnets that are measured to have one of about 1 eV or more."}, "notes": ["The calculation keeps the crystal's symmetry, so it could miss a gap that needs orbitals or charges to order, or atoms to pair."], "caution": "Some of these results are doubtful; see the notes after them.", "structure": {"cell": {"a": 7.548, "b": 13.016, "c": 7.493, "beta": 109.51}, "sites": [["Y", "4i", 0.2176, 0, 0.7668], ["Y", "8j", 0.2198, 0.1479, 0.2215], ["Rh", "2a", 0, 0, 0], ["Te", "2d", 0, 0.5, 0.5], ["Te", "4g", 0, 0.336, 0], ["Te", "4h", 0, 0.1805, 0.5]], "relaxed_in": "r²SCAN+rVV10", "starting_structure": "a guess, made by putting other elements into another crystal's structure, and relaxing or resizing it with learned potentials"}, "values": {"band_gap_eV": 0.0}, "ground_state": {"method": "r²SCAN+rVV10", "program": "dft", "energy_above_hull_meV_per_atom": 0, "band_gap_eV": 0.0, "band_gap_with_spin_orbit_eV": 0.0, "magnetic_order": "ferromagnetic", "kind_of_order_is_decided_in_this_method": false}, "notes_on_the_results": {"notes": ["Neither spin has a gap at the Fermi level in HSE06.", "HSE06's run for the gap ends with other moments than the ground state's: the net moment per formula unit goes from 0.93 to 0.20 μB.", "The remaining notes are on the crystal's structure and ground state.", "The magnetic order is undecided, since the lowest states are too close to rank with confidence. DFT often gives a metal weak moments that the real one lacks, so this one's may not be real."]}, "run_times": {"this_property": ["HSE06 single point with band energies (12 atoms, 48 k-points, bands at 10 k-points, spin-polarised): 2.8 min on 16 vCPUs (AMD EPYC).", "PBEsol+U single point (12 atoms, 8 k-points, spin-polarised): 10 s on 4 vCPUs (AMD EPYC).", "HSE06 single point (12 atoms, 48 k-points, spin-polarised): 2.1 min on 16 vCPUs (AMD EPYC).", "Together these used 80 vCPU-minutes."]}}